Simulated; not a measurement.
{"formula": "PuS", "space_group": "R-3m", "property": "surface energy and work function", "of": {"face": "(1 0 -1 1)", "terminations": ["S, with Pu at 1.60 Å beneath it as cut", "Pu, with S at 1.60 Å beneath it as cut"]}, "method": {"name": "r²SCAN on a slab", "program": "dft", "known_error": "In our r²SCAN tests on four faces of Fe and Ni, work functions were 0.25 to 1.0 eV too low, and Fe's mean surface energy matched measurement; other magnets' are untested."}, "notes": ["The slab was started in the crystal's magnetic order, and no other was tried at the face.", "Its f electrons can settle in other orbitals than the crystal's, which isn't checked directly. In our tests that moved a metal's surface energy by about 0.1 J/m², and made an oxide's far too high.", "The surface stress is rough: in our test on one face of a metal, it went from 0.8 to 1.9 N/m with the mesh and the thickness.", "The moments are sizes, for each element's outermost atoms, however deep those lie. Each is within a sphere whose radius is about 0.4 of its atom's shortest bond, so a change in that bond at the face changes the value by that alone.", "The cut breaks 21.6 Pu–S (2.81 Å) bonds per nm², for the two new faces together.", "The slab's two sides differ, so its energy and stress are their means, and any pair of numbers is in the order of the terminations.", "The slab is bare and stoichiometric. A learned potential (PET-OMat) chose its cut and starting positions, from which r²SCAN relaxed it, with its middle held. A reconstruction may have been missed, and no other thickness was tried.", "The values leave out spin–orbit coupling.", "The remaining notes are on the crystal's structure and ground state.", "A partly filled 5f shell has several states in r²SCAN, and a calculation can end in one that is up to 0.1 eV per atom above the lowest, with another gap and another ranking of the magnetic orders. In our tests, r²SCAN's volumes for metals with moments on plutonium ran from 6% too small to 10% too large. An order of the 5f electrons can distort a crystal far more here than it really does: in our tests it strained a cubic one by 3.5%.", "The ground state's moments on plutonium are the spins alone, without the orbital moments that spin–orbit coupling brings. The real moments on plutonium, and their order, may be quite different, and in many such metals they vanish.", "DFT can miss strong correlation in the 5f bands of plutonium, so the real states at the Fermi level may be quite different.", "r²SCAN can give a metal moments that are too large, or that the real one lacks, and can choose the wrong order."], "structure": {"cell": {"a": 3.88, "c": 10.205}, "sites": [["Pu", "3a", 0, 0, 0], ["S", "3b", 0, 0, 0.5]], "relaxed_in": "r²SCAN", "starting_structure": "a measured one from the Crystallography Open Database", "slab": {"atoms": 16, "thickness_A": 12.8, "surface_cell": {"a": 3.88, "b": 7.16, "gamma": 90.0}}}, "values": {"mean_surface_energy_J_per_m2": 1.62, "work_function_eV": [5.74, 3.26], "mean_tensile_surface_stress_averaged_over_directions_N_per_m": 0.0, "outer_atoms_move_out_from_slab_middle_A": [{"S": -0.12}, {"Pu": -0.01}], "moment_within_spheres_of_topmost_atoms_μB": [{"Pu": 4.55}, {"Pu": 5.14}], "their_moment_within_spheres_in_the_crystal_μB": [{"Pu": 4.88}, {"Pu": 4.88}]}, "ground_state": {"method": "r²SCAN", "program": "dft", "energy_above_hull_meV_per_atom": 0, "magnetic_order": "antiferromagnetic"}, "notes_on_the_results": {"notes": ["Another cut of this face gives 1.44 J/m².", "Another cut of this face gives 1.53 J/m².", "The remaining notes are on the crystal's structure and ground state.", "The crystal's relaxation began in space group Fm-3m with 2 atoms in the primitive cell, and didn't keep that symmetry.", "Spin–orbit coupling takes the ground state's density of states at the Fermi level from 0.45 to 0.00 per eV per atom."]}, "run_times": {"this_property": ["The learned potential PET-OMat, first guess at the structure, which DFT may not use (4 atoms): 8 s on 4 vCPUs (AMD EPYC).", "The learned potential PET-OMat, screening and relaxations of candidate slabs, 3 runs (at most 96 atoms): from 17 s (1 face) to 72 s (12 faces) on 16 vCPUs, summing to 2.0 min.", "r²SCAN relaxation in a fixed cell, 6 runs (spin-polarised, cell with vacuum): from 69 s (8 atoms, 100 k-points, 4 steps) to 27 min (32 atoms, 30 k-points, 5 steps) on 16 vCPUs (AMD EPYC), summing to 72 min.", "r²SCAN relaxation in a fixed cell (16 atoms, 60 k-points, spin-polarised, cell with vacuum, 5 steps): 19 min on 32 vCPUs (AMD EPYC).", "r²SCAN single point, 10 runs (spin-polarised): from 80 s (4 atoms, 2,352 k-points) to 32 min (16 atoms, 126 k-points, cell with vacuum) on 16 vCPUs (AMD EPYC), summing to 90 min.", "r²SCAN single point, 2 runs (spin-polarised): 2.0 min (4 atoms, 1,960 k-points) and 4.1 min (8 atoms, 196 k-points, cell with vacuum) on 4 vCPUs (AMD EPYC).", "r²SCAN relaxation in a fixed cell, with its SCF unconverged (16 atoms, 60 k-points, spin-polarised, cell with vacuum, 1 step): 13 min on 16 vCPUs (AMD EPYC).", "r²SCAN single point with band energies (32 atoms, 56 k-points, bands at 20 k-points, spin-polarised, cell with vacuum): 18 min on 16 vCPUs (AMD EPYC).", "Together these used 63 vCPU-hours.", "These runs were for 7 cuts of its faces together."]}}